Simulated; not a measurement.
{"formula": "Sr3Lu2O5Br2", "space_group": "I4/mmm", "property": "band gap", "method": {"name": "HSE06, without phonons or spin–orbit coupling, but for the values that name the coupling", "program": "dft", "known_error": "In our tests on crystals other than halides to which it gave 4 to 6 eV, HSE06 missed 14 measured band gaps by 0.4 eV on average, nearly always too narrow, and 28 edges of absorption by as much, either way."}, "notes": ["The change that spin–orbit coupling makes to the gap is from HSE06 made self-consistent with it."], "structure": {"cell": {"a": 4.279, "c": 25.026}, "sites": [["Sr", "2a", 0, 0, 0], ["Sr", "4e", 0, 0, 0.1529], ["Lu", "4e", 0, 0, 0.4172], ["O", "2b", 0, 0, 0.5], ["O", "8g", 0, 0.5, 0.0941], ["Br", "4e", 0, 0, 0.2954]], "relaxed_in": "r²SCAN", "starting_structure": "a calculated one, made by putting other elements into a structure from the Materials Project or the Crystallography Open Database and relaxing it with the learned potential PET-OMat"}, "values": {"band_gap_eV": 4.85, "gap_type": "direct", "valence_top_at": "Γ", "conduction_bottom_at": "Γ", "least_direct_gap_eV": 4.85, "band_gap_with_spin_orbit_eV": 4.75, "least_direct_gap_with_spin_orbit_eV": 4.75}, "ground_state": {"method": "r²SCAN", "program": "dft", "energy_above_hull_meV_per_atom": 55, "band_gap_eV": 3.8, "magnetic_order": "none"}, "run_times": {"this_property": ["HSE06 single point with band energies (12 atoms, 25 k-points, bands at 2 k-points): 21 s on 16 vCPUs (Intel Xeon).", "r²SCAN+SOC single point with band energies (12 atoms, 25 k-points, with a search for the band edges over many further k-points): 8 s on 16 vCPUs (Intel Xeon).", "HSE06+SOC single point (12 atoms, 25 k-points): 60 s on 16 vCPUs (Intel Xeon).", "Together these used 24 vCPU-minutes."]}}